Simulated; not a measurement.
{"formula": "Gd(SH)2Br", "space_group": "P2_1/m", "property": "relaxed structure and formation energy", "method": {"name": "r²SCAN+rVV10", "program": "dft", "known_error": "On layered crystals in our tests, it missed measured formation enthalpies by 0.08 eV per atom and volumes by 1.9% on average. Its competing phases and elements may have used any of our builds. Put on one zero, their energies agreed within 0.13 meV per atom in nine of ten, but about one magnetic run in fifty ended in another state."}, "notes": ["A learned potential took the relaxation's first steps, and DFT finished it. No distortion of lower symmetry was looked for, except any that an order of spins or orbitals brings, so the crystal may be unstable against one.", "The hull is built from a list of measured and predicted phases of these elements, in the same method. Most of those were relaxed by a learned potential and then loosely by DFT, which in a few left the potential's cell as it was.", "The formation energy leaves out zero-point energy, which matters with so much hydrogen.", "A label such as H1 counts that element's sites, in the structure's order.", "Our list of phases has no other structure of this formula, so none was compared.", "The gap in r²SCAN+rVV10 is typically 20 to 30% too narrow, by our tests.", "r²SCAN+rVV10 can choose the wrong magnetic order, or give one to a crystal that really has none."], "caution": "Some of these results are doubtful; see the notes after them.", "values": {"formation_energy_eV_per_atom": -1.232, "energy_above_hull_meV_per_atom": 0, "cohesive_energy_eV_per_atom": 4.0, "band_gap_eV": 2.39, "gap_is_direct": true, "least_direct_gap_eV": 2.39, "density_g_per_cm3": 4.3, "volume_Å3_per_atom": 19.5, "magnetic_order": "ferromagnetic", "kind_of_order_is_decided_in_this_method": false, "net_moment_μB_per_formula_unit": 7.0, "dimensions_of_bonding": 2, "is_polar": false, "nearest_neighbours_Å": {"H–S": 1.35, "H–Br": 2.77, "Gd–S": 2.83}, "neighbours": {"Gd": "6 S at 2.83 to 2.93 Å and 2 Br at 2.95 Å", "H1": "1 S at 1.35 Å, facing 2 Br at 2.86 Å (S–H···Br 136°)", "H2": "1 S at 1.35 Å, facing 1 Br at 2.77 Å (S–H···Br 174°)", "S1": "1 H at 1.35 Å and 3 Gd (2 at 2.87 and 1 at 2.92 Å)", "S2": "1 H at 1.35 Å and 3 Gd (2 at 2.83 and 1 at 2.93 Å)", "Br": "1 H at 2.77 Å (bonded to another atom) and 2 Gd at 2.95 Å (Gd–Br–Gd 85°)"}, "shortest_distances_of_other_pairs_Å": {"Gd–Gd": 3.99}, "lowest_mixture_of_other_formulas": [{"formula": "H2S", "space_group": "Pbcm", "share_of_atoms": 0.5, "formation_energy_eV_per_atom": -0.175, "structure_is_from": "the Materials Project"}, {"formula": "GdSBr", "space_group": "P2_1/c", "share_of_atoms": 0.5, "formation_energy_eV_per_atom": -2.278, "structure_is_from": "the Materials Project"}], "energy_above_that_mixture_meV_per_atom": -5}, "structure": {"cell": {"a": 7.895, "b": 3.991, "c": 7.627, "beta": 103.12}, "sites": [["Gd", "2e", 0.2246, 0.25, 0.371], ["H", "2e", 0.131, 0.25, 0.8387], ["H", "2e", 0.6546, 0.25, 0.2377], ["S", "2e", 0.0432, 0.25, 0.6652], ["S", "2e", 0.6002, 0.25, 0.3926], ["Br", "2e", 0.7283, 0.25, 0.8996]], "relaxed_in": "r²SCAN+rVV10", "before_relaxation": {"source": "a calculated one, made by putting other elements into a structure from the Materials Project or the Crystallography Open Database and relaxing it with the learned potential PET-OMat", "space_group": "P2_1/m", "cell": {"a": 8.078, "b": 4.031, "c": 8.209, "beta": 107.67}, "sites": [["Gd", "2e", 0.2135, 0.25, 0.3752], ["H", "2e", 0.1505, 0.25, 0.823], ["H", "2e", 0.639, 0.25, 0.2557], ["S", "2e", 0.0542, 0.25, 0.6562], ["S", "2e", 0.5929, 0.25, 0.4007], ["Br", "2e", 0.7659, 0.25, 0.8804]]}}, "notes_on_the_results": {"notes": ["The lowest orders that were compared lie within 1 meV per magnetic atom of each other, so in this method the crystal would order only below about 10 K, if at all, unless other pairs of spins couple more strongly.", "Through its 6 S and 2 Br, Gd shares faces with 2 Gd, and edges with 4 Gd.", "The strongest bonds, judged by their lengths, form layers, and the shortest contact between those is H–Br at 2.77 Å. Between atoms other than H it is S–Br at 3.94 Å.", "The formation energy is relative to ferromagnetic hcp Gd, H₂ molecules, orthorhombic S₈ and solid Br₂.", "The magnetic order is undecided, since the lowest states are too close to rank with confidence.", "The gap depends on the order: in r²SCAN+rVV10 and on the same k-points, another state, with opposed spins and no net moment, has a gap that is 0.11 eV wider.", "The band gap is direct, at Γ. Both edges of the gap belong to the majority spin."]}, "run_times": {"relaxation_and_ground_state": ["r²SCAN+rVV10 single point, 6 runs (12 atoms, spin-polarised): from 12 s (36 k-points) to 19 s (36 k-points, light settings) on 4 vCPUs (Intel Xeon), summing to 95 s.", "r²SCAN+rVV10 single point, 14 runs (spin-polarised, light settings): from 6 s (24 atoms, 18 k-points) to 32 s (24 atoms, 80 k-points) on 16 vCPUs (Intel Xeon), summing to 3.1 min.", "r²SCAN+rVV10 relaxation, 7 runs (spin-polarised): from 8 s (12 atoms, 36 k-points, 2 steps) to 57 s (24 atoms, 18 k-points, 11 steps) on 16 vCPUs, summing to 2.9 min.", "r²SCAN+rVV10 single point with band energies, 2 runs (12 atoms, 160 k-points, spin-polarised): 11 s (bands at 5 k-points) and 23 s (bands at 113 k-points) on 16 vCPUs (Intel Xeon).", "Together these used 1.9 vCPU-hours."]}}